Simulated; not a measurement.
{"formula": "Y4ScRh5", "space_group": "P4/mmm", "property": "orbital make-up of the electronic states", "method": {"name": "r²SCAN, with Löwdin's projections of the states", "program": "our DFT code", "known_error": "In our tests on 61 crystals, our DFT code and VASP agreed within 0.05 eV on a centre and 1 point on a share nine times in ten, but another choice of orbitals often changes a share by 10 to 60% of itself, and typically moves a centre by 0.1 eV, or by 0.3 for an early metal's d and 0.7 for a metal's p."}, "notes": ["Our DFT code projects the states on free atoms' orbitals, made orthogonal by Löwdin's method, and our own script averages over energy, so counts and shares are approximate.", "A shell's centre is the mean energy of the middle 80% of its filled states, over all its element's atoms, and its marks are the means around their 10% and 90% points. Its count includes its share of the bonds, so a formally empty shell has one too.", "Energies are from the Fermi level, and states are counted down to −12 eV, or −17 for Y 4d and Sc 3d. A shell may have gaps between its marks, so its centre is a mean and needn't be a level. Weight in a distant band can pull a mark far out, and the centre too.", "Densities of states are of both spins, and are converged to about 5%, except beside narrow peaks and in dips. Those at the Fermi level are averaged over about 0.1 eV, so beside a steep edge they take in its tail.", "The rest of the states lies in shells that aren't named, such as most elements' outer s, or in no orbital, as between the atoms. Most metals' empty p shells aren't projected on, so their neighbours' counts and shares take in part of that weight.", "The d shells of Y and Sc are wide enough to take in part of the neighbours' states, so their weight in the filled states and at the Fermi level can be too high."], "values": {"filled_shells": {"Y 4d": {"electrons_per_atom": 2.0, "centre_eV": -2.59, "lower_mark_eV": -3.9, "upper_mark_eV": -0.7}, "Sc 3d": {"electrons_per_atom": 1.7, "centre_eV": -2.54, "lower_mark_eV": -3.8, "upper_mark_eV": -0.7}, "Rh 4d": {"electrons_per_atom": 8.4, "centre_eV": -2.55, "lower_mark_eV": -3.6, "upper_mark_eV": -1.5}}, "states_at_the_fermi_level_per_eV_per_atom": 0.41, "mean_states_per_eV_per_atom_in_ranges_from_the_fermi_level": {"−1.5 to 0 eV": 0.46, "−0.3 to 0 eV": 0.34, "0 to 0.3 eV": 0.46, "0 to 1.5 eV": 0.68}, "shares_at_the_fermi_level_percent": {"Rh 4d": 46, "Y 4d": 28, "Sc 3d": 7, "the rest": 19}, "states_at_the_fermi_level_per_eV_per_atom_of_its_element": {"Y 4d": 0.29, "Sc 3d": 0.3, "Rh 4d": 0.38}}, "structure": {"cell": {"a": 3.359, "c": 17.05}, "sites": [["Y", "2g", 0, 0, 0.194], ["Y", "2g", 0, 0, 0.3979], ["Sc", "1a", 0, 0, 0], ["Rh", "1d", 0.5, 0.5, 0.5], ["Rh", "2h", 0.5, 0.5, 0.0897], ["Rh", "2h", 0.5, 0.5, 0.2955]], "relaxed_in": "r²SCAN", "starting_structure": "a calculated one from the Alexandria database"}, "ground_state": {"method": "r²SCAN", "program": "our DFT code", "energy_above_hull_meV_per_atom": 18, "magnetic_order": "none"}, "notes_on_the_results": {"notes": ["Within 1.5 eV of the Fermi level the density of states, per eV and atom and averaged over about 0.1 eV, is highest (0.98) at the upper end of that range. Within 1.5 eV of the Fermi level it is lowest (0.33) at −0.15 eV."]}, "run_times": {"this_property": ["Our DFT code, r²SCAN single point with density of states (10 atoms, 363 k-points, 1,600-point k-mesh for the density of states): 20 s on 16 vCPUs (AMD EPYC)."]}}